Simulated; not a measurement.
{"series": "IrO(hfac)* → IrO* + hfac* (hfac is hexafluoroacetylacetonate, C5HO2F6), on the clean faces of conductors", "what_changes": "the face", "about": "These values are gathered from the members' own records, and the series may have further members that aren't given here. A pair of members is compared in the methods that have both. The methods disagree on it if two put it in opposite orders, each by more than any stated margin, and it's otherwise too close to tell if one is within that margin. Signs are counted likewise. A percentage is null where the mean size is within the margin. Agreement between methods doesn't show that they're right.", "quantities": [{"quantity": "the reaction's energy, in eV", "methods_and_checks": ["Plane-wave PAW DFT. rev-vdW-DF2 made the structures and vibrations, from starts that learned potentials proposed, and r²SCAN+rVV10, optB88-vdW and RPBE are single points on those structures. optB88-vdW is close kin to rev-vdW-DF2, so their agreement shows little, and RPBE has no dispersion, so it binds large fragments too weakly. A star marks what is adsorbed. Each fragment is alone in its cell on a clean face, where a film that grows is crowded and rough. Energies are electronic, with no zero-point energy unless they say so. Against 9 binding energies of H, O and small molecules on Ru, Rh and Ir, derived from measurements, the mean absolute error was 0.33 eV (29% of the mean size) in rev-vdW-DF2, 0.49 (43%) in r²SCAN+rVV10, 0.33 (29%) in optB88-vdW and 0.29 (25%) in RPBE. In rev-vdW-DF2, all of them were too strong. RPBE's error is mostly that of NH₃ and two alkanes, which it binds too weakly or not at all. In rev-vdW-DF2, 7 differences between them of over 0.2 eV (0.61 on average) were 25% off, and 100% had the right sign. So rev-vdW-DF2 missed our pass mark (0.2 eV and 25%, with differences under 50% off and 85% right in sign). Trends between faces are barely tested. No measured case had a halogen, a precursor or a large ligand, or was on Mo or a compound. In all 26 whole reactions that were checked against tabulated enthalpies (of metal halides, carbonyls and RuO₄), all four methods put the way from the gaseous precursor to the film too far uphill, by a mean 1.6 to 1.9 eV a molecule (47% to 57% of the mean size). Their spread doesn't show this error, and how it's shared among the steps is unknown."], "members": [{"member": "Ir(100)", "rev-vdW-DF2": -1.1, "r²SCAN+rVV10": -1.1, "optB88-vdW": -1.08, "RPBE": -1.46}, {"member": "Ir(111)", "rev-vdW-DF2": -0.57, "r²SCAN+rVV10": -0.58, "optB88-vdW": -0.52, "RPBE": -0.91}, {"member": "Ir(211)", "rev-vdW-DF2": -0.76, "r²SCAN+rVV10": -0.74, "optB88-vdW": -0.68, "RPBE": -1.07}], "agreement": {"margin": 0.05, "all methods but RPBE": {"on_each_member's_sign": {"agree": 3, "disagree": 0}, "on_each_pair's_order": {"agree": 3, "disagree": 0}}, "all methods": {"on_each_member's_sign": {"agree": 3, "disagree": 0}, "on_each_pair's_order": {"agree": 3, "disagree": 0}}, "r²SCAN+rVV10 against rev-vdW-DF2": {"on_each_member's_sign": {"agree": 3, "disagree": 0}, "on_each_pair's_order": {"agree": 3, "disagree": 0}, "mean_difference": 0.00333, "mean_absolute_difference_as_percent_of_the_mean_size": 1.2, "mean_absolute_difference_in_changes_between_members_as_percent_of_their_mean_size": 5.7}, "optB88-vdW against rev-vdW-DF2": {"on_each_member's_sign": {"agree": 3, "disagree": 0}, "on_each_pair's_order": {"agree": 3, "disagree": 0}, "mean_difference": 0.05, "mean_absolute_difference_as_percent_of_the_mean_size": 6.2, "mean_absolute_difference_in_changes_between_members_as_percent_of_their_mean_size": 11.3}, "RPBE against rev-vdW-DF2": {"on_each_member's_sign": {"agree": 3, "disagree": 0}, "on_each_pair's_order": {"agree": 3, "disagree": 0}, "mean_difference": -0.337, "mean_absolute_difference_as_percent_of_the_mean_size": 41.6, "mean_absolute_difference_in_changes_between_members_as_percent_of_their_mean_size": 9.4}}}, {"quantity": "the barrier, as the rise from the reactants to the highest of them, the top and the products, in eV", "methods_and_checks": ["Plane-wave PAW DFT. rev-vdW-DF2 made the structures and vibrations, from starts that learned potentials proposed, and r²SCAN+rVV10, optB88-vdW and RPBE are single points on those structures. optB88-vdW is close kin to rev-vdW-DF2, so their agreement shows little, and RPBE has no dispersion, so it binds large fragments too weakly. A star marks what is adsorbed. Each fragment is alone in its cell on a clean face, where a film that grows is crowded and rough. Energies are electronic, with no zero-point energy unless they say so. Against 15 barriers of small molecules on Ru, Rh, Ir and NiAl, derived from measurements (three are those of functionals that match molecular beams, one of them RPBE), the mean absolute error was 0.41 eV (46% of the mean size) in rev-vdW-DF2, 0.50 (55%) in r²SCAN+rVV10, 0.35 (39%) in optB88-vdW and 0.16 (18%) in RPBE. On average rev-vdW-DF2 put the 7 from the gas 0.56 eV (77%) too low, the 5 splittings on the surface 0.29 eV (31%) too low and the 3 recombinations 0.28 eV (22%) too high. In rev-vdW-DF2, 29 differences between them of over 0.2 eV (0.87 on average) were 58% off, and 86% had the right sign. So rev-vdW-DF2 missed our pass mark (0.2 eV and 25%, with differences under 50% off and 85% right in sign). RPBE met it. Trends between faces are barely tested. No measured case had a halogen, a precursor or a large ligand, or was on Mo or a silicide. In all 26 whole reactions that were checked against tabulated enthalpies (of metal halides, carbonyls and RuO₄), all four methods put the way from the gaseous precursor to the film too far uphill, by a mean 1.6 to 1.9 eV a molecule (47% to 57% of the mean size). Their spread doesn't show this error, and how it's shared among the steps is unknown."], "members": [{"member": "Ir(100)", "note": "The saddle's mode hardly changes the reacting Ir–O distance, so it's mainly another motion, such as a turn, a slide or an approach to the slab.", "rev-vdW-DF2": 0.43, "r²SCAN+rVV10": 0.52, "optB88-vdW": 0.43, "RPBE": 0.31}, {"member": "Ir(111)", "rev-vdW-DF2": 0.5, "r²SCAN+rVV10": 0.67, "optB88-vdW": 0.44, "RPBE": 0.0}, {"member": "Ir(211)", "note": "The saddle's mode hardly changes the reacting Ir–O distance, so it's mainly another motion, such as a turn, a slide or an approach to the slab.", "rev-vdW-DF2": 0.54, "r²SCAN+rVV10": 0.59, "optB88-vdW": 0.52, "RPBE": 0.42}], "agreement": {"margin": 0.05, "all methods but RPBE": {"on_each_member's_sign": {"agree": 3, "disagree": 0}, "on_each_pair's_order": {"agree": 1, "disagree": 1, "too_close_to_tell": 1}}, "all methods": {"on_each_member's_sign": {"agree": 2, "disagree": 0, "too_close_to_tell": 1}, "on_each_pair's_order": {"agree": 1, "disagree": 2}}, "r²SCAN+rVV10 against rev-vdW-DF2": {"on_each_member's_sign": {"agree": 3, "disagree": 0}, "on_each_pair's_order": {"agree": 2, "disagree": 0, "too_close_to_tell": 1}, "mean_difference": 0.103, "mean_absolute_difference_as_percent_of_the_mean_size": 21.1, "mean_absolute_difference_in_changes_between_members_as_percent_of_their_mean_size": 109.1}, "optB88-vdW against rev-vdW-DF2": {"on_each_member's_sign": {"agree": 3, "disagree": 0}, "on_each_pair's_order": {"agree": 1, "disagree": 0, "too_close_to_tell": 2}, "mean_difference": -0.0267, "mean_absolute_difference_as_percent_of_the_mean_size": 5.4, "mean_absolute_difference_in_changes_between_members_as_percent_of_their_mean_size": 54.5}, "RPBE against rev-vdW-DF2": {"on_each_member's_sign": {"agree": 2, "disagree": 0, "too_close_to_tell": 1}, "on_each_pair's_order": {"agree": 1, "disagree": 1, "too_close_to_tell": 1}, "mean_difference": -0.247, "mean_absolute_difference_as_percent_of_the_mean_size": 50.3, "mean_absolute_difference_in_changes_between_members_as_percent_of_their_mean_size": 345.5}}}]}